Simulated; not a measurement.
{"material": "Zn(0001) on Ti-ended Ti₃SiC₂(0001) (312 MAX structure)", "family": "metal films on conducting carbides and nitrides", "design": {"metal": "Zn(0001)", "substrate": "Ti3SiC2(0001):Ti"}, "interface": "Zn(0001) on Ti-ended Ti₃SiC₂(0001) (312 MAX structure)", "metal_structure": "hcp", "model": "A clean film on a clean face, at 0 K. It is strained to a common cell with at least six of its atoms to a layer, and never to a smaller one or a multiple of that, even where the two lattices match, so it usually meets the face at many different sites. The work of adhesion is the work to part them, or twice the metal's surface energy if that is less. The contact angle follows from it by the Young–Dupré equation.", "method": "r²SCAN+rVV10 with PAW at 450 eV, in the DFT code. The learned potential PET-MAD searched for the face's reconstruction and the film's placing, and DFT relaxed the lowest that it found, with the ceramic's lower half held and the film's outer layers rigid. There is no dipole correction. Each material's crystal and surface energy, and an insulator's band edges, were calculated once beforehand, and aren't among this design's timed runs.", "check_against_measurements": {"summary": "The work of adhesion was compared with published wetting, mostly read at second hand (Samsonov 1980, Xiao 1996, Nicholas 1998, Frage 2002, and others). Nearly all is of liquid drops, whose works were divided by 0.78, the median ratio of the liquids' measured tensions to the calculated surface energies. Only six pairs on these crystals were scored, too few for a verdict. Changes between Ag, Cu, Co and Ni on TiN were 0.89 J/m² off, against 1.68 for predicting none. The one change of substrate was 2.7 J/m² off, against a single doubtful angle for Co on ZrN, so the least change is supported only for a change of metal. On TiN and TiC, Ag, Cu, Co and Sn came out 0.5 to 1.2 J/m² too high. Pairs that reacted in the laboratory or were disputed were left out, though some are allowed here, such as Co on TiC. The angle was not scored, and the height is unchecked. Those six are all on the rock salt structure. Two that were found later, Cu on Mo₂C and Ag on Ti₂SnC, were missed by 0.1 and 0.2 J/m². The second was calculated to wet fully, so its value is just twice silver's surface energy. The other structures are unchecked, as are films of Sb, Bi and compounds.", "properties": {"work of adhesion": {"bar": "missed, with an error in a change of 1.30 J/m² where at most 0.45 was allowed, on 4 independent changes where 8 were needed", "least_change_taken_as_resolved": "1.5 J/m²"}}}, "warnings": ["This face's ending names its highest atoms, or an ionic crystal's highest cation, which needn't make up its whole outer plane."], "caution": "Some of these results are doubtful; see the notes after them.", "work_of_adhesion_J_per_m2": 1.15, "work_to_part_J_per_m2": 3.53, "work_to_part_before_sides_relax_J_per_m2": 3.91, "work_to_part_by_PET_MAD_J_per_m2": 3.2, "given_back_as_sides_relax_J_per_m2": {"film": 0.34, "ceramic": 0.05}, "contact_angle_degrees": 0, "metal_surface_energy_J_per_m2": 0.58, "ceramic_surface_energy_mean_of_both_faces_J_per_m2": 3.21, "first_layer_above_highest_ceramic_atom_angstrom": 2.25, "first_layer_to_nearest_ceramic_atom": {"Zn–Ti": {"least_angstrom": 2.59, "mean_angstrom": 2.67, "film_atoms": 9, "film_atoms_near_the_least": 9, "near_means_within_angstrom": 0.35}, "Zn–C": {"least_angstrom": 3.38, "mean_angstrom": 3.55, "film_atoms": 9, "film_atoms_near_the_least": 9, "near_means_within_angstrom": 0.35}, "Zn–Si": {"least_angstrom": 8.99, "mean_angstrom": 9.1, "film_atoms": 9, "film_atoms_near_the_least": 9, "near_means_within_angstrom": 0.35}}, "in_the_top_angstrom_of_a_cell_of_the_bare_face": "1 Ti", "area_angstrom2": 56.8, "film_principal_strains": [0.0315, 0.0315], "angle_as_laid_between_film_shortest_in_plane_bond_and_face_shortest_repeat_degrees": 19.1, "k_mesh": [4, 4, 1], "crystals": ["Ti₃SiC₂ is indexed in P63/mmc, with a = 3.062 Å, c = 17.650 Å, as DFT relaxed it. It started from the Crystallography Open Database's entry 9009647, which PET-MAD relaxed first."], "structure_relaxed_by_PET_MAD": {"cell_angstrom": [[6.123, 5.303, 0.0], [-7.654, 2.651, 0.0], [0.0, 0.0, 35.918]], "elements": ["Ti", "Ti", "Ti", "Ti", "Ti", "Ti", "Ti", "C", "C", "C", "C", "C", "C", "C", "Ti", "Ti", "Ti", "Ti", "Ti", "Ti", "Ti", "C", "C", "C", "C", "C", "C", "C", "Ti", "Ti", "Ti", "Ti", "Ti", "Ti", "Ti", "Si", "Si", "Si", "Si", "Si", "Si", "Si", "Ti", "Ti", "Ti", "Ti", "Ti", "Ti", "Ti", "C", "C", "C", "C", "C", "C", "C", "Ti", "Ti", "Ti", "Ti", "Ti", "Ti", "Ti", "C", "C", "C", "C", "C", "C", "C", "Ti", "Ti", "Ti", "Ti", "Ti", "Ti", "Ti", "Si", "Si", "Si", "Si", "Si", "Si", "Si", "Zn", "Zn", "Zn", "Zn", "Zn", "Zn", "Zn", "Zn", "Zn", "Zn", "Zn", "Zn", "Zn", "Zn", "Zn", "Zn", "Zn", "Zn", "Zn", "Zn", "Zn", "Zn", "Zn", "Zn", "Zn", "Zn", "Zn", "Zn", "Zn", "Zn", "Zn", "Zn", "Zn", "Zn", "Zn", "Zn"], "positions_angstrom": [[-6.141, 3.509, 21.262], [-3.128, 3.562, 21.263], [-0.027, 3.558, 21.262], [-1.54, 6.186, 21.198], [1.528, 6.123, 21.262], [-1.487, 0.92, 21.264], [3.081, 3.54, 21.262], [-4.621, 4.425, 20.181], [-1.559, 4.404, 20.184], [1.528, 4.396, 20.18], [0.014, 7.058, 20.184], [-3.068, 1.766, 20.223], [0.009, 1.781, 20.182], [4.584, 4.443, 20.184], [-3.075, 5.304, 18.881], [-0.005, 5.296, 18.88], [3.059, 5.308, 18.892], [-4.595, 2.644, 18.892], [-1.544, 2.651, 18.892], [1.524, 2.651, 18.893], [-1.532, 7.958, 18.881], [-6.126, 3.532, 17.59], [-3.069, 3.534, 17.594], [-0.008, 3.532, 17.59], [-1.537, 6.185, 17.591], [1.526, 6.184, 17.594], [-1.536, 0.883, 17.594], [3.055, 3.536, 17.59], [-4.598, 4.419, 16.487], [-1.538, 4.419, 16.488], [1.525, 4.419, 16.486], [-0.005, 7.07, 16.488], [-3.067, 1.768, 16.489], [-0.006, 1.768, 16.486], [4.586, 4.42, 16.488], [-3.064, 5.304, 14.455], [-0.006, 5.303, 14.455], [3.057, 5.304, 14.455], [-4.594, 2.651, 14.455], [-1.536, 2.65, 14.455], [1.527, 2.651, 14.455], [-0.002, -0.002, 14.455], [-4.592, 4.419, 12.421], [-1.531, 4.419, 12.421], [1.531, 4.419, 12.421], [0.0, 7.07, 12.421], [-3.062, 1.768, 12.421], [0.0, 1.768, 12.421], [4.592, 4.419, 12.421], [-6.123, 3.535, 11.312], [-3.062, 3.535, 11.312], [-0.0, 3.535, 11.312], [-1.531, 6.186, 11.312], [1.531, 6.186, 11.312], [-1.531, 0.884, 11.312], [3.061, 3.535, 11.312], [-3.061, 5.303, 10.032], [0.0, 5.303, 10.032], [3.062, 5.303, 10.032], [-4.592, 2.651, 10.032], [-1.531, 2.651, 10.032], [1.531, 2.651, 10.032], [-7.654, 2.651, 10.032], [-4.592, 4.419, 8.748], [-1.531, 4.419, 8.748], [1.531, 4.419, 8.748], [-0.0, 7.07, 8.748], [-3.062, 1.767, 8.748], [-0.0, 1.767, 8.748], [4.592, 4.419, 8.748], [-6.123, 3.535, 7.644], [-3.062, 3.535, 7.644], [-0.0, 3.535, 7.644], [-1.531, 6.186, 7.644], [1.53, 6.186, 7.644], [-1.531, 0.884, 7.644], [3.061, 3.535, 7.644], [-3.063, 5.301, 5.5], [-0.002, 5.301, 5.5], [3.06, 5.301, 5.5], [-4.594, 2.65, 5.5], [-1.532, 2.65, 5.5], [1.529, 2.65, 5.5], [-1.532, 7.952, 5.5], [1.137, 9.701, 23.573], [6.279, 7.425, 23.577], [-1.333, 7.651, 23.484], [3.993, 8.307, 23.628], [3.643, 5.662, 23.636], [3.22, 10.942, 23.482], [1.534, 7.285, 23.62], [7.866, 9.417, 23.573], [5.745, 10.589, 23.485], [7.635, 7.958, 25.854], [5.181, 8.879, 25.814], [5.52, 6.166, 25.767], [2.595, 9.675, 25.773], [3.048, 7.081, 25.856], [9.659, 9.626, 25.81], [0.422, 8.024, 25.802], [7.151, 10.694, 25.768], [4.579, 11.495, 25.766], [1.003, 9.436, 28.048], [6.106, 7.668, 28.048], [-1.038, 7.668, 28.048], [3.554, 8.552, 28.048], [4.065, 5.9, 28.048], [3.044, 11.203, 28.048], [1.514, 6.784, 28.048], [8.147, 9.436, 28.048], [5.596, 10.319, 28.048], [7.637, 7.963, 30.418], [5.085, 8.846, 30.418], [5.596, 6.195, 30.418], [2.534, 9.73, 30.418], [3.044, 7.079, 30.418], [9.678, 9.73, 30.418], [0.493, 7.963, 30.418], [7.126, 10.614, 30.418], [4.575, 11.498, 30.418]]}, "structure_relaxed_by_DFT": {"cell_angstrom": [[6.123, 5.303, 0.0], [-7.654, 2.651, 0.0], [0.0, 0.0, 35.918]], "elements": ["Ti", "Ti", "Ti", "Ti", "Ti", "Ti", "Ti", "C", "C", "C", "C", "C", "C", "C", "Ti", "Ti", "Ti", "Ti", "Ti", "Ti", "Ti", "C", "C", "C", "C", "C", "C", "C", "Ti", "Ti", "Ti", "Ti", "Ti", "Ti", "Ti", "Si", "Si", "Si", "Si", "Si", "Si", "Si", "Ti", "Ti", "Ti", "Ti", "Ti", "Ti", "Ti", "C", "C", "C", "C", "C", "C", "C", "Ti", "Ti", "Ti", "Ti", "Ti", "Ti", "Ti", "C", "C", "C", "C", "C", "C", "C", "Ti", "Ti", "Ti", "Ti", "Ti", "Ti", "Ti", "Si", "Si", "Si", "Si", "Si", "Si", "Si", "Zn", "Zn", "Zn", "Zn", "Zn", "Zn", "Zn", "Zn", "Zn", "Zn", "Zn", "Zn", "Zn", "Zn", "Zn", "Zn", "Zn", "Zn", "Zn", "Zn", "Zn", "Zn", "Zn", "Zn", "Zn", "Zn", "Zn", "Zn", "Zn", "Zn", "Zn", "Zn", "Zn", "Zn", "Zn", "Zn"], "positions_angstrom": [[-6.127, 3.506, 21.232], [-3.124, 3.572, 21.246], [-0.026, 3.552, 21.232], [-1.533, 6.188, 21.174], [1.529, 6.117, 21.246], [-1.471, 0.921, 21.246], [3.086, 3.549, 21.232], [-4.613, 4.427, 20.152], [-1.555, 4.416, 20.154], [1.533, 4.402, 20.153], [0.014, 7.056, 20.154], [-3.064, 1.77, 20.198], [0.013, 1.782, 20.151], [4.596, 4.444, 20.154], [-3.071, 5.307, 18.849], [0.0, 5.296, 18.849], [3.068, 5.31, 18.866], [-4.593, 2.644, 18.866], [-1.54, 2.657, 18.866], [1.53, 2.653, 18.864], [-1.526, 7.961, 18.848], [-6.122, 3.535, 17.588], [-3.065, 3.536, 17.595], [-0.005, 3.536, 17.588], [-1.532, 6.188, 17.589], [1.532, 6.187, 17.595], [-1.532, 0.888, 17.594], [3.061, 3.541, 17.588], [-4.595, 4.42, 16.489], [-1.534, 4.42, 16.487], [1.531, 4.421, 16.49], [0.0, 7.071, 16.488], [-3.063, 1.77, 16.493], [-0.002, 1.771, 16.489], [4.592, 4.423, 16.487], [-3.06, 5.305, 14.446], [-0.003, 5.304, 14.446], [3.06, 5.304, 14.448], [-4.591, 2.651, 14.448], [-1.533, 2.65, 14.448], [1.531, 2.652, 14.447], [0.0, -0.002, 14.446], [-4.592, 4.419, 12.421], [-1.531, 4.419, 12.421], [1.531, 4.419, 12.421], [0.0, 7.07, 12.421], [-3.062, 1.768, 12.421], [0.0, 1.768, 12.421], [4.592, 4.419, 12.421], [-6.123, 3.535, 11.312], [-3.062, 3.535, 11.312], [-0.0, 3.535, 11.312], [-1.531, 6.186, 11.312], [1.531, 6.186, 11.312], [-1.531, 0.884, 11.312], [3.061, 3.535, 11.312], [-3.061, 5.303, 10.032], [0.0, 5.303, 10.032], [3.062, 5.303, 10.032], [-4.592, 2.651, 10.032], [-1.531, 2.651, 10.032], [1.531, 2.651, 10.032], [-7.654, 2.651, 10.032], [-4.592, 4.419, 8.748], [-1.531, 4.419, 8.748], [1.531, 4.419, 8.748], [-0.0, 7.07, 8.748], [-3.062, 1.767, 8.748], [0.0, 1.767, 8.748], [4.592, 4.419, 8.748], [-6.123, 3.535, 7.644], [-3.062, 3.535, 7.644], [-0.0, 3.535, 7.644], [-1.531, 6.186, 7.644], [1.53, 6.186, 7.644], [-1.531, 0.884, 7.644], [3.061, 3.535, 7.644], [-3.063, 5.301, 5.5], [-0.002, 5.301, 5.5], [3.06, 5.301, 5.5], [-4.594, 2.65, 5.5], [-1.532, 2.65, 5.5], [1.529, 2.65, 5.5], [-1.532, 7.952, 5.5], [1.145, 9.693, 23.516], [6.283, 7.41, 23.511], [-1.33, 7.64, 23.433], [4.003, 8.261, 23.559], [3.617, 5.641, 23.55], [3.215, 10.948, 23.436], [1.527, 7.287, 23.557], [7.855, 9.41, 23.514], [5.727, 10.565, 23.436], [7.645, 7.962, 25.809], [5.176, 8.865, 25.75], [5.515, 6.173, 25.72], [2.598, 9.67, 25.721], [3.046, 7.081, 25.795], [9.659, 9.645, 25.75], [0.432, 8.025, 25.744], [7.154, 10.691, 25.72], [4.58, 11.494, 25.713], [1.009, 9.435, 27.974], [6.112, 7.668, 27.974], [-1.032, 7.668, 27.974], [3.56, 8.551, 27.974], [4.07, 5.9, 27.974], [3.05, 11.203, 27.974], [1.519, 6.784, 27.974], [8.152, 9.435, 27.974], [5.601, 10.319, 27.974], [7.642, 7.962, 30.344], [5.091, 8.846, 30.344], [5.601, 6.194, 30.344], [2.54, 9.73, 30.344], [3.05, 7.078, 30.344], [9.683, 9.73, 30.344], [0.499, 7.962, 30.344], [7.132, 10.613, 30.344], [4.581, 11.497, 30.344]]}, "work_of_adhesion_is_capped": "The calculated work to part is larger than the metal's own work of cohesion, so the work of adhesion is the latter. The work to part is the interface's, and a margin of under about 0.1 J/m² doesn't settle which would break first.", "notes_on_the_results": {"known_limit": "The work to part is the strained film's, while the metal's surface energy is the unstrained one. The contact angle, the cap on the work of adhesion and any interface energy therefore mix the two, and may be biased where the strain changes the film's area by over 5%, as it does in this cell. The size of that bias wasn't calculated. "}, "run_times": ["search of a film's placings with PET-MAD (120 atoms): 83 s on 16 vCPUs (AMD EPYC).", "r²SCAN+rVV10 relaxation of a slab, 5 runs (36 to 120 atoms): 37 to 667 s each on 16 vCPUs (AMD EPYC, Intel Xeon)."]}